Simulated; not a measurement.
{"formula": "Cs5K3Cl8", "space_group": "R-3m", "property": "Bader charges", "method": {"name": "r²SCAN+rVV10, with Bader's analysis of the density", "program": "our DFT code", "known_error": "In our tests on over 100 crystals, our DFT code's and VASP's mean charges of an element differed by 0.01 e in the median, and by about 0.3 e at most, in perchlorates, where our DFT code's match a calculation with all the electrons."}, "notes": ["A Bader charge is not an oxidation state: in a salt it's usually smaller, and in an alloy it also counts how the atoms share the space.", "Our own script averages the atoms' charges, and gives any maximum of the density on a bond between two like atoms of a non-metal or metalloid to those atoms.", "The remaining notes are on the crystal's structure and ground state.", "The gap of a halide in r²SCAN+rVV10 is typically 25 to 35% too narrow, by our tests."], "values": {"mean_charges_e": {"Cs": 0.85, "K": 0.86, "Cl": -0.85}, "mean_basin_volumes_Å3": {"Cs": 39.0, "K": 22.7, "Cl": 39.7}}, "structure": {"cell": {"a": 9.399, "c": 23.323}, "sites": [["Cs", "3a", 0, 0, 0], ["Cs", "3b", 0, 0, 0.5], ["Cs", "9d", 0.5, 0, 0.5], ["K", "9e", 0.5, 0, 0], ["Cl", "6c", 0, 0, 0.259], ["Cl", "18h", 0.1597, 0.8403, 0.5902]], "relaxed_in": "r²SCAN+rVV10", "starting_structure": "a calculated one from the Alexandria database"}, "ground_state": {"method": "r²SCAN+rVV10", "program": "our DFT code", "energy_above_hull_meV_per_atom": 43, "magnetic_order": "none"}, "notes_on_the_results": {"notes": ["The basins leave out 2% of the cell, where the density is under 0.001 electrons per bohr³."]}, "run_times": {"this_property": ["Our DFT code, r²SCAN+rVV10 single point with Bader charges (16 atoms, 4×4×4 k-mesh): 52 s on 4 vCPUs (Intel Xeon)."]}}